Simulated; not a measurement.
{"formula": "C10H22Br2N2", "space_group": "C2/c", "property": "Bader charges", "method": {"name": "r²SCAN+rVV10, with Bader's analysis of the density", "program": "our DFT code", "known_error": "In our tests on over 100 crystals, our DFT code's and VASP's mean charges of an element differed by 0.01 e in the median, and by about 0.3 e at most, in perchlorates, where our DFT code's match a calculation with all the electrons."}, "notes": ["Sites are numbered by element in the order of the structure's list, and are given only where an element's atoms differ by 0.05 e or more.", "A Bader charge is not an oxidation state: in a salt it's usually smaller, and in an alloy it also counts how the atoms share the space.", "Our own script averages the atoms' charges, and gives any maximum of the density on a bond between two like atoms of a non-metal or metalloid to those atoms.", "The remaining notes are on the crystal's structure and ground state.", "In a crystal of molecules, the gap in r²SCAN+rVV10 was typically 35 to 45% narrower than by G₀W₀ in our tests."], "structure": {"cell": {"a": 11.428, "b": 10.609, "c": 11.473, "beta": 108.9}, "sites": [["C", "8f", 0.0114, 0.2286, 0.3196], ["C", "8f", 0.0362, 0.301, 0.953], ["C", "8f", 0.0658, 0.3487, 0.3883], ["C", "8f", 0.0852, 0.3338, 0.5256], ["C", "8f", 0.0941, 0.1849, 0.0256], ["H", "8f", 0.0022, 0.427, 0.3507], ["H", "8f", 0.0213, 0.2809, 0.8559], ["H", "8f", 0.0356, 0.1022, 0.9933], ["H", "8f", 0.0709, 0.1477, 0.3593], ["H", "8f", 0.101, 0.38, 0.9806], ["H", "8f", 0.125, 0.4198, 0.5751], ["H", "8f", 0.1519, 0.258, 0.5636], ["H", "8f", 0.1527, 0.3711, 0.3719], ["H", "8f", 0.1458, 0.1178, 0.2046], ["H", "8f", 0.1719, 0.2744, 0.1937], ["H", "8f", 0.1855, 0.1641, 0.0201], ["N", "8f", 0.1086, 0.2014, 0.1592], ["Br", "8f", 0.1843, 0.0764, 0.7671]], "relaxed_in": "r²SCAN+rVV10", "starting_structure": "a measured one from the Crystallography Open Database"}, "values": {"mean_charges_e": {"C": 0.12, "H": 0.11, "N": -1.11, "Br": -0.73}, "charges_of_unlike_sites_e": {"C1": 0.29, "C2": 0.02, "C3": 0.0, "C4": 0.01, "C5": 0.27, "H1": 0.02, "H2": 0.05, "H3": 0.05, "H4": 0.06, "H5": 0.01, "H6": 0.03, "H7": 0.01, "H8": 0.04, "H9": 0.47, "H10": 0.46, "H11": 0.06}, "mean_basin_volumes_Å3": {"C": 8.0, "H": 5.9, "N": 10.5, "Br": 41.8}}, "ground_state": {"method": "r²SCAN+rVV10", "program": "our DFT code", "energy_above_hull_meV_per_atom": 85, "magnetic_order": "none"}, "notes_on_the_results": {"notes": ["The basins leave out 4% of the cell, where the density is under 0.001 electrons per bohr³.", "The remaining notes are on the crystal's structure and ground state.", "Its volume ends 6% smaller than in the measured structure from which it began. The calculation leaves out thermal and zero-point expansion."]}, "run_times": {"this_property": ["Our DFT code, r²SCAN+rVV10 single point with Bader charges (72 atoms, 64 k-points): 27 s on 16 vCPUs (AMD EPYC)."]}}